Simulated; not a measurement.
{"formula": "Rb3La2NpS6", "space_group": "C2/m", "property": "magnetic ground state among collinear orders", "method": {"name": "r²SCAN+rVV10", "program": "dft", "known_error": "On compounds of Ce, Yb and the actinides in our tests, it told rightly whether a magnet has a net moment or is an antiferromagnet in 29 of 41, and gave moments to 30 of 43 that have no magnetic order."}, "notes": ["The moments are spins alone, and a site's is that within a sphere whose radius is about 0.4 of its atom's shortest bond.", "The values with spin–orbit coupling rest on a further run, with no atom moved and the spins started along c. All the others leave it out. A small change in an actinide's spin doesn't show that the coupling matters little.", "A partly filled 5f shell has several states in r²SCAN, and a calculation can end in one that is up to 0.1 eV per atom above the lowest, with another gap and another ranking of the magnetic orders.", "The moments on neptunium are the spins alone, without the orbital moment, which opposes the spin and is usually as large or larger. The real moments on neptunium, and their order, may be quite different, or they may vanish.", "r²SCAN puts the filled 5f levels of neptunium too high and the empty ones too low, so the real gap may be much wider than r²SCAN's.", "With spin–orbit coupling a gap in r²SCAN+rVV10 is usually too narrow, so it needn't be nearer the real one than the gap without."], "caution": "Some of these results are doubtful; see the notes after them.", "values": {"magnetic_order": "antiferromagnetic", "kind_of_order_is_decided_in_this_method": false, "net_moment_μB_per_formula_unit": 0.0, "site_moments_μB": {"Np": [3.65, -3.65]}, "with_spin_orbit": {"sizes_of_spin_moments_μB": {"Np": 3.51}}, "without_it_on_the_same_k_points": {"sizes_of_spin_moments_μB": {"Np": 3.65}}, "list_of_orders": [{"order": "the ground state's order (spins opposed in 2/3 of the Np–Np pairs at 7.37 Å and none at 7.99 Å)", "energy_meV_per_magnetic_atom": -0.4}, {"order": "spins opposed in 2/3 of the Np–Np pairs at 7.37 Å and all at 7.99 Å", "energy_meV_per_magnetic_atom": -0.4}, {"order": "parallel spins", "energy_meV_per_magnetic_atom": 0}, {"order": "spins opposed in none of the Np–Np pairs at 7.37 Å and all at 7.99 Å", "energy_meV_per_magnetic_atom": 0.3}]}, "structure": {"cell": {"a": 7.369, "b": 12.766, "c": 7.992, "beta": 107.87}, "sites": [["Rb", "2a", 0, 0, 0], ["Rb", "4g", 0, 0.3322, 0], ["La", "4h", 0, 0.1661, 0.5], ["Np", "2d", 0, 0.5, 0.5], ["S", "4i", 0.2396, 0, 0.7004], ["S", "8j", 0.2305, 0.3365, 0.6997]], "relaxed_in": "r²SCAN+rVV10", "starting_structure": "a calculated one from the Alexandria database"}, "ground_state": {"method": "r²SCAN+rVV10", "program": "dft", "energy_above_hull_meV_per_atom": 0}, "notes_on_the_results": {"notes": ["By their coarse meshes of k-points, the list's energies can be several meV off.", "The magnetic order is undecided, since the orders that were compared may have ended in different structures or states. The values are for the one that ends lowest. Spins are opposed in 2/3 of the Np–Np pairs at 7.37 Å and in none at 7.99 Å. The spins form alternating (110) layers, 6.1 Å apart. With its spins parallel, the net moment is 4.00 μB per formula unit, which counts the spin outside the spheres too.", "This is the lowest state found from six collinear starts. The list's distances and energies, per Np, are from rougher runs with fewer k-points, on the structure relaxed from parallel spins. With the full k-points, and relaxed only where that promised a gain, this state lies 13.3 meV per Np below parallel spins. Relaxing this order promised next to no gain, so its structure is the one to which the parallel start relaxed.", "The spins lie far apart for so large a coupling. So the final difference probably comes from a distortion or a state that only one of the orders reached."]}}